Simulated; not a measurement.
{"title": "First ligand exchange, on β-Si₃N₄(0001) with 6.0 NH₂ and 6.0 NH per nm²: Si₃H₈ binds at N–H and loses SiH₃ as SiH₄", "sort": "first ligand exchange", "process": "Steps of this sort occur in a precursor's half-cycle of atomic layer deposition. These molecules and this surface are one of many combinations that were calculated for comparison, and need not be a working process.", "equation": "N–H* + Si₃H₈ → N–SiH₂(SiH₃)* + SiH₄", "notation": "A star marks what is bound to the surface. SiH₃ is silyl.", "surface": "β-Si₃N₄(0001) with 6.0 NH₂ and 6.0 NH per nm²", "molecules": ["Si₃H₈, trisilane", "SiH₄, silane"], "series": [{"series": "on several surfaces: Si₃H₈ binds at X–H and loses SiH₃ as SiH₄", "what_changes": "the surface", "here": "β-Si₃N₄(0001) with 6.0 NH₂ and 6.0 NH per nm²"}, {"series": "on β-Si₃N₄(0001) with 6.0 NH₂ and 6.0 NH per nm²: SiH₂L₂ binds at N–H and loses L as HL", "what_changes": "the ligand L", "here": "SiH₃"}, {"series": "on β-Si₃N₄(0001) with 6.0 NH₂ and 6.0 NH per nm²: a precursor of Si binds at N–H and loses SiH₃ as SiH₄", "what_changes": "the rest of the precursor", "here": "Si₃H₈"}], "method": {"slab": "The slab was cut from the bulk crystal, with five atomic planes. Its lowest layers are held at the bulk's places, and their cut bonds are capped with H. Its top was annealed with the learned potential PET-MAD-S 1.6, and r²SCAN+rVV10 then chose among several forms. The cell has r²SCAN+rVV10's own lattice constants. The crystal's own narrow channels run straight through the slab, to its held back. For this record DFT relaxed all but the 60 held atoms of the slab's 159 (Si₄₅N₆₉H₄₅), in a periodic cell of 13.16 by 13.16 Å at 120° (1.50 nm²) that is 27.5 Å high. Any DFT that went into making the slab beforehand, as for its lattice constants, was done in our DFT code, another plane-wave PAW code.", "dft": "Plane-wave PAW DFT in VASP 6.6.1, with a cutoff of 500 eV, the Γ point alone, Gaussian smearing of 0.01 eV and a dipole correction. Each gas is one molecule in a box, at the same cutoff. The PAW datasets are VASP's H_GW, N_GW_new and Si, whose projectors are applied in real space on slabs. Structures were converged on r²SCAN+rVV10's own forces, to 0.03 eV/Å unless a doubt says otherwise, by our optimiser, in which a learned potential only chooses the next point. Each energy is then a single point from a fresh start, with its total moment held at a whole number. Where a closed shell on a slab had orbitals that polarise easily, or a narrow gap, a start with opposed moments was tried too, and a triplet if that won, if the gap was narrow or, in r²SCAN+rVV10, if one atom had filled and empty levels close together. A molecule with a small gap was tried at other total moments. Other methods began from r²SCAN+rVV10's moments, and on a slab kept an open shell's total. The lowest state is given, and that search can miss a lower one. The values in HSE06-D3(BJ), rev-vdW-DF2 and RPBE are such single points on r²SCAN+rVV10's structures, and not those methods' own minima or saddles. RPBE has no dispersion term, so can put a state that dispersion binds, as it does a large adsorbed molecule, far too high. Short launches in RPBE start each run, seed its spins, and print the charges of r²SCAN+rVV10's orbitals, which they then hold still. Their energies and forces, of which VASP can warn, aren't used.", "search": "Paths were searched with the potential PET-MAD (PET-MAD-S 1.6, learned from r²SCAN without spin), with D3(BJ) added. From 8 choices of reacting atoms it relaxed 224 poses with the bonds half made, tried to climb from 35 of them to saddles, and drove the bonds from 20 other starts, and found 24 paths, repeats included. The choices were of these sorts: at an NH₂ bonded to one Si, with that group's own hydrogen; at an NH bonded to two Si, with that group's own hydrogen; at an NH₂ bonded to one Si, whose proton is passed on by an NH bonded to two Si; at an NH bonded to two Si, whose proton is passed on by an NH₂ bonded to one Si. A second learned potential made 166 further searches for saddles and relaxed 200 poses of the adsorbed gas. 10 of the lowest paths were then tried in DFT. The record gives one that runs downhill from the gas if there is one, and otherwise the lowest, preferring those without side reactions. Each saddle has a negative curvature in DFT, and was followed down on both sides. A lower path, or another reaction altogether, may exist. Any barrier between the gas and the path's start wasn't searched for in DFT.", "clusters": "A value “on a cluster” is the slab's in HSE06-D3(BJ), plus the named method's less HSE06-D3(BJ)'s on H13NSi4, which is cut from each structure around the reacting atoms, with H on its 3 cut bonds. A gas is its own cluster. Those runs are PySCF's, all-electron and scalar-relativistic (X2C), with density fitting and no counterpoise correction. The functionals are in x2c-TZVPPall with added diffuse functions, and the VV10 and rVV10 terms are evaluated on densities that were converged without them. CCSD(T) is on restricted Hartree–Fock orbitals in x2c-TZVPPall, with a frozen core, and without the empty natural orbitals that MP2 and HSE06 hardly fill. MP2 adds those orbitals and the step to x2c-QZVPPall with diffuse functions, without extrapolating. Whatever the cluster leaves out, such as most of a molecule's binding by dispersion, stays the hybrid's. As a test of the cut, the change from r²SCAN+rVV10 to HSE06-D3(BJ) in the reaction energy differs by 0.13 eV between cluster and slab, or 22% of that value. In six other cases, ωB97M-V's values on a cluster lay a mean 0.07 eV (6%) from its values on the whole slab in our DFT code, mostly binding more, and 0.19 eV (25%) for one adsorption.", "zero_point_terms": "They are harmonic, from the vibrations of 15 atoms at and around the reacting bonds, with all the others held. Each is for r²SCAN+rVV10's own states, and needn't suit a method whose value is between others. DFT's are from central differences of 0.03 Å, which soften the turning of an X–H, so that a free H₂'s or HF's reads up to about 200i cm⁻¹. "}, "known_errors": ["This sort of step missed our check against measurements. Against 4 measured apparent activation energies, of silanes with silica's OH and of water with Al–CH₃, with zero-point terms added, r²SCAN+rVV10 was off by 0.27 eV on average (31% of their mean size), and too low in 2. On the same structures the error was 0.26 eV (30%) in HSE06-D3(BJ), 0.28 eV (33%) in rev-vdW-DF2, 0.48 eV (56%) in RPBE. Of 5 differences over 0.3 eV between those cases, r²SCAN+rVV10 had the right sign in 3, and was off by 0.45 eV (55%) on average. One reference was measured in supercritical CO₂, and one is our slope through two measured rates. No barrier of a metal precursor, or on a nitride, was checked. As a rough test of energies, one molecule's ligand exchanges in r²SCAN+rVV10 released this share of a whole cycle's measured heat, which includes the film's condensation: 72% for Al₂O₃. These checks, and any counts of repeated searches, are from calculations in our DFT code, another code. On our DFT code's structures for 81 cases, VASP's barriers and energies differed from that code's by a mean 0.016 eV in r²SCAN+rVV10 (1.4% of their mean size), by 0.009 eV or less in HSE06-D3(BJ) and RPBE (under 1%), and by 0.031 eV in rev-vdW-DF2 (3%). In the 38 quickest of 64 cases that were repeated whole, r²SCAN+rVV10's values differed by a median 0.013 eV (1%). But three of those searches ended with another path or site, and had values up to fourfold, or 1.5 eV, apart.", "In 97 random steps of this kind, searched with one potential, a second search with twice the tries found a path more than 0.1 eV lower, or one with no barrier, in 16, where barriers averaged 0.9 eV. Three slower ones hadn't ended, and neither search can find a mechanism that wasn't among its routes.", "In our DFT code, a finer k-mesh moved barriers and reaction energies by under 0.01 eV on average (under 1%), and by 0.17 eV at most.", "Energies are electronic ones, extrapolated to no smearing, with no zero-point, thermal or entropy terms and no spin–orbit coupling. They hold for this slab and coverage, and the slab's size wasn't varied for this case."], "doubts": ["Some of these results are doubtful; see the notes after them."], "reacting_bonds": {"site_and_mechanism": "at an NH₂ bonded to one Si, with that group's own hydrogen", "bonds_to_form": ["H137–Si163", "Si160–N134"], "bonds_to_break": ["N134–H137", "Si160–Si163"]}, "outcome": "One saddle was found on the path.", "values": [{"quantity": "barrier, for a part of the step", "definition": "The energy of the saddle less that of the adsorbed complex. The path itself starts 0.28 eV above the latter, and no barrier between those two was calculated.", "eV": {"r²SCAN+rVV10": 1.21, "CCSD(T) on a cluster": 1.3, "HSE06-D3(BJ)": 1.14, "rev-vdW-DF2": 1.15, "RPBE": 1.49, "ωB97M-V on a cluster": 1.23}, "agreement": "The slab's 3 methods with dispersion span 0.07 eV, or 6% of r²SCAN+rVV10's value.", "zero_point_term_to_add_eV": {"r²SCAN+rVV10": -0.12}}, {"quantity": "saddle's energy from the gas, for a part of the step", "definition": "The energy of the saddle less that of the reactants apart. It's negative where the saddle lies below the gas's level.", "eV": {"r²SCAN+rVV10": 0.74, "CCSD(T) on a cluster": 0.73, "HSE06-D3(BJ)": 0.54, "rev-vdW-DF2": 0.72, "RPBE": 1.93, "ωB97M-V on a cluster": 0.65}, "agreement": "The slab's 3 methods with dispersion agree on the sign, and span 0.20 eV, or 27% of r²SCAN+rVV10's value. RPBE, without dispersion, has the same sign as r²SCAN+rVV10.", "zero_point_term_to_add_eV": {"r²SCAN+rVV10": -0.08}}, {"quantity": "reverse barrier, for a part of the step", "definition": "The energy of the saddle less that of the path's end.", "eV": {"r²SCAN+rVV10": 1.6, "CCSD(T) on a cluster": 1.84, "HSE06-D3(BJ)": 1.51, "rev-vdW-DF2": 1.53, "RPBE": 1.71, "ωB97M-V on a cluster": 1.78}, "agreement": "The slab's 3 methods with dispersion span 0.09 eV, or 6% of r²SCAN+rVV10's value.", "zero_point_term_to_add_eV": {"r²SCAN+rVV10": -0.05}}, {"quantity": "largest rise", "definition": "Each method's own largest rise from one state to a later one, between the reactants and the products, among the states that it calculated. In r²SCAN+rVV10 it's from the adsorbed complex to the saddle.", "eV": {"r²SCAN+rVV10": 1.21, "CCSD(T) on a cluster": 1.3, "HSE06-D3(BJ)": 1.14, "rev-vdW-DF2": 1.15, "RPBE": 1.93, "ωB97M-V on a cluster": 1.23}, "agreement": "The slab's 3 methods with dispersion span 0.07 eV, or 6% of r²SCAN+rVV10's value.", "zero_point_term_to_add_eV": {"r²SCAN+rVV10": -0.12}}, {"quantity": "adsorption energy", "definition": "The energy of the adsorbed complex less that of the reactants apart. It's negative where the gas binds, before it reacts. Only places near the reacting sites were searched.", "eV": {"r²SCAN+rVV10": -0.47, "CCSD(T) on a cluster": -0.58, "HSE06-D3(BJ)": -0.6, "rev-vdW-DF2": -0.42, "RPBE": 0.44, "ωB97M-V on a cluster": -0.58}, "agreement": "The slab's 3 methods with dispersion agree on the sign, and span 0.18 eV, or 38% of r²SCAN+rVV10's value. RPBE, without dispersion, has the opposite sign to r²SCAN+rVV10.", "zero_point_term_to_add_eV": {"r²SCAN+rVV10": 0.03}}, {"quantity": "reaction energy", "definition": "The energy of the products apart less that of the reactants apart. It's negative where the step releases energy. The surface after was relaxed from this path's end, and may not be in its lowest form.", "eV": {"r²SCAN+rVV10": -0.61, "CCSD(T) on a cluster": -0.85, "HSE06-D3(BJ)": -0.67, "rev-vdW-DF2": -0.59, "RPBE": -0.08, "ωB97M-V on a cluster": -0.85}, "agreement": "The slab's 3 methods with dispersion agree on the sign, and span 0.08 eV, or 13% of r²SCAN+rVV10's value. RPBE, without dispersion, has the same sign as r²SCAN+rVV10.", "zero_point_term_to_add_eV": {"r²SCAN+rVV10": -0.08}}, {"quantity": "reaction energy to the lowest product found", "definition": "The same equation's energy, to the lowest product of a separate search over sites and conformers, which a learned potential proposed and DFT relaxed. No path to that product was calculated. This case's series take this value. Its route or site, before it relaxed: at an NH₂ bonded to one Si, with that group's own hydrogen. In it N134 is bonded to H140, Si160 and Si86; Si160 is bonded to H162, H161, N134 and Si163.", "eV": {"r²SCAN+rVV10": -0.7, "HSE06-D3(BJ)": -0.75, "rev-vdW-DF2": -0.68, "RPBE": -0.2}, "agreement": "The slab's 3 methods with dispersion agree on the sign, and span 0.07 eV, or 10% of r²SCAN+rVV10's value. RPBE, without dispersion, has the same sign as r²SCAN+rVV10."}, {"quantity": "reaction energy before anything leaves", "definition": "The energy of the path's end less that of the reactants apart.", "eV": {"r²SCAN+rVV10": -0.86, "CCSD(T) on a cluster": -1.11, "HSE06-D3(BJ)": -0.97, "rev-vdW-DF2": -0.81, "RPBE": 0.22, "ωB97M-V on a cluster": -1.12}, "agreement": "The slab's 3 methods with dispersion agree on the sign, and span 0.16 eV, or 19% of r²SCAN+rVV10's value. RPBE, without dispersion, has the opposite sign to r²SCAN+rVV10.", "zero_point_term_to_add_eV": {"r²SCAN+rVV10": -0.03}}, {"quantity": "desorption energy of what leaves", "definition": "The energy of the products apart less that of the path's end. It includes the surface's relaxation afterwards, and no barrier to it was searched for.", "eV": {"r²SCAN+rVV10": 0.25, "CCSD(T) on a cluster": 0.26, "HSE06-D3(BJ)": 0.3, "rev-vdW-DF2": 0.21, "RPBE": -0.29, "ωB97M-V on a cluster": 0.28}, "agreement": "The slab's 3 methods with dispersion agree on the sign, and span 0.09 eV, or 36% of r²SCAN+rVV10's value. RPBE, without dispersion, has the opposite sign to r²SCAN+rVV10.", "zero_point_term_to_add_eV": {"r²SCAN+rVV10": -0.05}}], "notes": ["Where two minima follow each other on the path, the saddle between them wasn't located. They can differ in conformation or in bonding.", "No rate is given, since the barrier or the vibrations that were calculated don't support one.", "HSE06-D3(BJ)'s exact exchange is on VASP's coarser grid (PRECFOCK = Fast). "], "states": {"about": "All of these are r²SCAN+rVV10's, unless a key names another method. An atom's number is its place in the cell, and a bonded neighbour is any atom within about 1.3 times the sum of the covalent radii, which at a saddle can be a mere contact. Energies count from the surface before the step, with any arriving gas far away. An imaginary wavenumber is from DFT's curvature along a direction that the optimiser's model gave, so its size is roughly a lower limit. Stiff vibrations are the harmonic ones above 1300 cm⁻¹, of the atoms around the reacting bonds alone. A slab's gap and edges are those of the whole thin slab at its k-points, surface states and underside included, so they aren't the material's own. Where a molecule has no bound empty level, its LUMO is a state of its box. The dipole is the whole cell's, and is positive where its positive end is on top. Bader's charges are left out where their basins were doubtful, and on a slab with covalent bonds between like atoms, where their signs can mislead. Hirshfeld's are on another scale, and are usually several times smaller. ", "in_order": [{"state": "the surface before the step", "is": "a minimum", "lengths_Å": {"N134–H137": 1.01}, "stiff_vibrations_per_cm": [1526, 3502, 3602], "bonded_neighbours_Å": {"N134": "H140 1.01, H137 1.01, Si86 1.73", "H137": "N134 1.01"}, "hirshfeld_charges_e": {"N134": -0.29, "H137": 0.1}, "gap_eV": {"r²SCAN+rVV10": 3.7, "HSE06-D3(BJ)": 4.14}, "band_edges_from_the_vacuum_eV": {"r²SCAN+rVV10": {"highest_filled": -4.24, "lowest_empty": -0.54}, "HSE06-D3(BJ)": {"highest_filled": -4.87, "lowest_empty": -0.73}}, "dipole_e_Å": 0.75}, {"state": "the arriving gas", "is": "a molecule of Si₃H₈", "lengths_Å": {"Si160–Si163": 2.33}, "stiff_vibrations_per_cm": [2191, 2200, 2205, 2210, 2218, 2220, 2220, 2224], "bonded_neighbours_Å": {"Si160": "H161 1.49, H162 1.49, Si163 2.33, Si167 2.33", "Si163": "H165 1.48, H166 1.48, H164 1.48, Si160 2.33"}, "hirshfeld_charges_e": {"Si160": 0.14, "Si163": 0.21}, "homo_lumo_gap_eV": {"r²SCAN+rVV10": 6.36, "HSE06-D3(BJ)": 6.9}}, {"state": "the adsorbed complex", "is": "a minimum off the path, the lowest that was found with the gas whole, which may lie at another site", "energy_eV": -0.47, "lengths_Å": {"Si160–Si163": 2.34, "Si160–N153": 3.41, "Si160–N134": 3.44}, "bonded_neighbours_Å": {"N134": "H137 1.01, H140 1.01, Si86 1.73", "N153": "H159 1.01, H156 1.01, Si93 1.73", "Si160": "H162 1.47, H161 1.49, Si167 2.34, Si163 2.34", "Si163": "H164 1.49, H165 1.49, H166 1.49, Si160 2.34"}, "hirshfeld_charges_e": {"N134": -0.29, "N153": -0.29, "Si160": 0.14, "Si163": 0.21}, "gap_eV": {"r²SCAN+rVV10": 3.49, "HSE06-D3(BJ)": 4.15}, "dipole_e_Å": 0.54}, {"state": "the path's start", "is": "a minimum", "energy_eV": -0.18, "lengths_Å": {"H137–Si163": 3.06, "Si160–N134": 3.68, "N134–H137": 1.01, "Si160–Si163": 2.34}}, {"state": "intermediate 1", "is": "a minimum", "energy_eV": 0.73, "lengths_Å": {"H137–Si163": 2.36, "Si160–N134": 1.81, "N134–H137": 1.09, "Si160–Si163": 3.57}}, {"state": "the saddle", "is": "a saddle", "energy_eV": 0.74, "lengths_Å": {"H137–Si163": 2.11, "Si160–N134": 1.8, "N134–H137": 1.18, "Si160–Si163": 3.57}, "angles_deg": {"N134–H137–Si163": 156, "Si160–Si163–H137": 37, "H137–N134–Si160": 98, "Si163–Si160–N134": 64}, "imaginary_wavenumber_per_cm": 434, "bonded_neighbours_Å": {"N134": "H140 1.05, H137 1.18, Si160 1.80, Si86 1.81", "H137": "N134 1.18", "Si160": "H162 1.48, H161 1.48, N134 1.80, Si167 2.33", "Si163": "H164 1.51, H165 1.51, H166 1.51"}, "hirshfeld_charges_e": {"N134": -0.22, "H137": 0.03, "Si160": 0.29, "Si163": 0.02}, "gap_eV": {"r²SCAN+rVV10": 3.38, "HSE06-D3(BJ)": 3.94}, "dipole_e_Å": -0.05}, {"state": "the path's end", "is": "a minimum", "energy_eV": -0.86, "lengths_Å": {"H137–Si163": 1.48, "Si160–N134": 1.71, "N134–H137": 3.03, "Si160–Si163": 4.3}, "bonded_neighbours_Å": {"N134": "H140 1.03, Si160 1.71, Si86 1.73", "H137": "Si163 1.48", "Si160": "H161 1.49, H162 1.50, N134 1.71, Si167 2.35", "Si163": "H137 1.48, H164 1.48, H165 1.48, H166 1.48"}, "hirshfeld_charges_e": {"N134": -0.33, "H137": -0.07, "Si160": 0.27, "Si163": 0.28}, "gap_eV": {"r²SCAN+rVV10": 3.92, "HSE06-D3(BJ)": 4.45}, "dipole_e_Å": 0.35}, {"state": "the surface after the step", "is": "a minimum", "lengths_Å": {"Si160–N134": 1.71}, "stiff_vibrations_per_cm": [2130, 2173, 2177, 2195, 2201, 3235], "bonded_neighbours_Å": {"N134": "H140 1.03, Si160 1.71, Si86 1.73", "Si160": "H161 1.49, H162 1.50, N134 1.71, Si167 2.35"}, "hirshfeld_charges_e": {"N134": -0.33, "Si160": 0.28}, "gap_eV": {"r²SCAN+rVV10": 3.91, "HSE06-D3(BJ)": 4.4}, "band_edges_from_the_vacuum_eV": {"r²SCAN+rVV10": {"highest_filled": -4.64, "lowest_empty": -0.73}, "HSE06-D3(BJ)": {"highest_filled": -5.24, "lowest_empty": -0.84}}, "dipole_e_Å": 0.43}, {"state": "the leaving gas", "is": "a molecule of SiH₄", "lengths_Å": {"H137–Si163": 1.48}, "stiff_vibrations_per_cm": [2232, 2242, 2242, 2243], "bonded_neighbours_Å": {"H137": "Si163 1.48", "Si163": "H137 1.48, H166 1.48, H164 1.48, H165 1.48"}, "hirshfeld_charges_e": {"H137": -0.07, "Si163": 0.29}, "homo_lumo_gap_eV": {"r²SCAN+rVV10": 8.76, "HSE06-D3(BJ)": 9.01}}]}, "structures": {"about": "Positions in Å of the reacting groups and the atoms that hold them, with the vacuum along +z. The slab is periodic in its plane, so two bonded atoms may be printed a cell apart. The minima and saddles are r²SCAN+rVV10's.", "the path's start": "Si86 1.53 9.81 13.03; N134 1.92 9.00 14.50; H137 2.66 9.34 15.08; H140 1.85 7.99 14.52; Si160 1.88 10.30 17.94; H161 1.06 9.09 17.71; H162 1.49 11.35 16.95; Si163 4.15 9.83 17.71; H164 4.49 9.29 16.36; H165 4.94 11.07 17.93; H166 4.55 8.82 18.72; Si167 1.51 11.12 20.10; H168 0.10 11.51 20.30; H169 2.37 12.32 20.33; H170 1.87 10.09 21.10", "the saddle": "Si86 1.53 9.85 12.98; N134 1.89 8.85 14.46; H137 2.97 8.66 14.88; H140 1.68 7.88 14.13; Si160 1.07 9.20 16.02; H161 0.60 7.91 16.58; H162 -0.11 10.04 15.73; Si163 4.41 7.95 16.25; H164 5.45 6.95 15.84; H165 5.25 8.89 17.08; H166 3.71 7.16 17.35; Si167 2.35 10.38 17.58; H168 1.33 11.13 18.38; H169 3.22 11.39 16.94; H170 3.13 9.53 18.51", "the path's end": "Si86 1.53 9.81 13.02; N134 1.99 8.90 14.41; H137 4.32 7.68 15.91; H140 1.90 7.90 14.19; Si160 1.64 9.26 16.05; H161 1.49 7.98 16.79; H162 0.36 10.01 16.22; Si163 5.28 7.11 16.88; H164 6.31 6.29 16.19; H165 5.96 8.20 17.62; H166 4.55 6.25 17.85; Si167 3.27 10.51 17.20; H168 2.94 11.96 17.20; H169 4.63 10.38 16.62; H170 3.33 10.08 18.62"}, "notes_on_the_results": {"doubts": ["Si160–Si163 parted between the path's start and intermediate 1, where no saddle was located, so the saddles given are those of other parts of the step.", "Intermediate 1 lies 0.92 eV above the path's start. No path up to it was converged, so a higher saddle may lie there."]}, "run_times": ["search for the step's paths with the learned potential PET-MAD and D3(BJ) (170 atoms): 19,265 s on 16 vCPUs (AMD EPYC).", "first guesses at the step's saddles with the learned potential PET-MAD and D3(BJ) (170 atoms): 686 s on 16 vCPUs (AMD EPYC).", "searches for saddles and their ends with a learned potential, and not DFT, 3 runs (170 atoms): 46 to 541 s each on one shared H100.", "relaxations with a learned potential, and not DFT, 2 runs (165 to 170 atoms): 34 to 70 s each on one shared H100.", "checks of the proposed structures with the learned potential PET-MAD and D3(BJ), 2 runs (170 atoms): 47 to 262 s each on 8 vCPUs (AMD EPYC, Intel Xeon).", "search for the lowest product with the learned potential PET-MAD and D3(BJ) (170 atoms): 1,370 s on 16 vCPUs (AMD EPYC).", "single points of a molecule or a capped cluster in HSE06-D3(BJ), ωB97M-V, r²SCAN+rVV10, in a triple-zeta basis, in PySCF, 7 runs (5 to 18 atoms): 14 to 112 s each on 8 vCPUs (AMD EPYC, Intel Xeon).", "CCSD(T) of a molecule or a capped cluster in a triple-zeta basis, with MP2 in a quadruple-zeta one, in PySCF, 7 runs (5 to 18 atoms): 9 to 165 s each on 8 vCPUs (AMD EPYC, Intel Xeon)."]}